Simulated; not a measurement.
{"formula": "Hf3N4", "space_group": "I-43d", "property": "relaxed structure and ground state", "method": {"name": "vdW-DF2", "program": "VASP 6.6.1", "in_general": "The crystal is relaxed with density functional theory in VASP, a plane-wave PAW code, using vdW-DF2, a nonlocal van der Waals functional, with spin. DFT starts from a learned potential's guess (PET-MAD or PET-OMat) where that lies near the starting structure, and from the starting structure too where the guess goes far. A few collinear magnetic orders are tried wherever a moment survives, and the relaxation keeps the starting symmetry unless such an order lowers it. All this is at 0 K, for perfectly ordered crystals, without zero-point energy, spin–orbit coupling or a Hubbard U. VASP gives the energies, forces and stresses, and our own optimiser moves the atoms and the cell, with the stress corrected for the finite cutoff."}, "values": {"volume_Å3_per_atom": 11.75, "density_g_per_cm3": 11.95, "formation_energy_eV_per_atom": -1.535, "band_gap_eV": 1.26, "least_direct_gap_eV": 1.26, "magnetic_order": "none"}, "structure": {"cell": {"a": 6.903}, "sites": [["Hf", "12a", 0.375, 0, 0.25], ["N", "16c", 0.0582, 0.0582, 0.0582]], "relaxed_in": "vdW-DF2", "starting_structure": "a measured one from the Crystallography Open Database", "before_relaxation": {"space_group": "I-43d", "cell": {"a": 6.701}, "sites": [["Hf", "12a", 0.375, 0, 0.25], ["N", "16c", 0.063, 0.063, 0.063]]}}, "measured": ["Measured at an unlisted temperature: a = 6.701 Å (Zerr et al., Nature Materials, 2003; COD 1533300). That crystal was made under high pressure. The relaxed volume is 9.3% larger. In the measured cell, the relaxed fractional coordinates put every atom within 0.06 Å of its measured place."], "notes_on_the_results": {"notes": ["Relaxed Hf₃N₄: space group I-43d, 14 atoms in the primitive cell, 11.75 Å³ per atom, 11.95 g/cm³", "Neighbours: Hf has 8 N (4 at 2.21 and 4 at 2.59 Å) and 8 Hf at 3.23 Å. N has 6 Hf (3 at 2.21 and 3 at 2.59 Å).", "Formation energy: −1.535 eV per atom, from hcp Hf (space group P6_3/mmc) and N₂ molecules.", "Magnetism: no moments survive from a start with parallel spins.", "Band gap (vdW-DF2): 1.26 eV, direct, at Γ."]}, "run_times": {"this_calculation": ["VASP, vdW-DF2 single point, 2 runs (14 atoms): 51 s (3×3×3 k-mesh, spin-polarised, light settings) and 55 s (5×5×5 k-mesh) on 16 vCPUs (AMD EPYC).", "The learned potential PET-OMat, finite-difference Hessian to precondition DFT's relaxation (14 atoms): 8 s on 4 vCPUs (AMD EPYC).", "VASP, vdW-DF2 relaxation (14 atoms, 3×3×3 k-mesh, 5 steps): 2.7 min on 16 vCPUs (AMD EPYC).", "VASP, vdW-DF2 single point with band energies (14 atoms, 4×4×4 k-mesh, bands at 34 k-points): 41 s on 16 vCPUs (AMD EPYC).", "Together these used 83 vCPU-minutes."]}}